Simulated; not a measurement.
{"material": "amorphous SiO₂/largely crystalline HfO₂ with an oxide layer of 50% Dy and 50% Lu", "family": "dipole layers between amorphous silica and largely crystalline hafnia", "design": {"dopant": "Lu", "codopant": "Dy", "share": 50}, "added_cations_1e14_per_cm2": {"Dy": 3.63, "Lu": 3.63}, "method": "Learned potentials made this structure. NEP89 quenched the two films, and PET-MAD relaxed them, and then, with every mass set to 25 u, melted the middle of the stack at 5000 K, held it at 3200 K for 4.5 ps, cooled it to 1400 K in 9 ps and then to 100 K, and relaxed it. r²SCAN in our DFT code at 500 eV (PAW, Γ point, dipole correction) then relaxed it for up to 12 steps, towards 0.12 eV/Å. Atoms tagged 0 stayed where the potentials put them, and those tagged 2 moved as one body. The undoped stacks' and crystalline oxides' values were calculated beforehand in our DFT code, with the same PAW files. A threshold shift is the vacuum step of a blank, which is the same stack with a layer of HfO₂, less this stack's. The learned potential is poor for open 4f shells, so it melted Y in place of Dy, and only the DFT relaxation tells the two apart. There Dy is trivalent, with its 4f electrons held in the core, so their levels are left out of the gap.", "check_against_measurements": "This method missed its check: for six elements, differences between mean shifts were 0.32 V off, where 0.25 was allowed and predicting no change gives 0.44. That supports a large change's direction, and not its size. The other quantities are unchecked. Measured with Dy alone, in other stacks: about −0.25 V from a 1 nm cap, of which an unknown share reached the interface (Van Elshocht et al., Journal of Vacuum Science and Technology B 27, 209, 2009). No measured shift was compared for Lu.", "limits": "There is no silicon channel, gate metal or fixed charge, and the layer was put at the interface by hand. The potentials have no explicit long-range electrostatics. PET-MAD's energies favour large dipoles more than r²SCAN's do, so it probably exaggerates differences between layers. The slab's free faces can set its gap. The melt's height is fixed by an assumed volume for each oxide, which the added thickness mostly repeats.", "note": "This is one small glass. Its step scatters from glass to glass by 0.6 to 1.2 V, depending on the layer, so only the mean of many is a prediction. A state's shares are as our DFT code divides it among the atoms, and another division would give other shares.", "caution": "Some of these results are doubtful; see the notes after them.", "zero_of_the_shifts": "The blank only adds HfO₂ to HfO₂, which should shift nothing, yet its vacuum step lies 0.26 ± 0.05 V from that of the stack with no layer, for an unknown cause. So the zero of these shifts is unsure by about that much, and those from the blank were mostly more negative than the measured ones.", "threshold_shift_of_all_cells_V": {"mean": -0.386, "standard_error": 0.072, "cells": 128, "mean_from_the_stack_with_no_layer": -0.121}, "r2SCAN": {"vacuum_step_hafnia_less_silica_eV": -1.703, "slab_gap_eV": 3.696, "highest_filled_state_shares": {"O": 0.94, "Si": 0.03, "Hf": 0.01, "Dy": 0.02, "Lu": 0.01}, "lowest_empty_state_shares": {"O": 0.4, "Si": 0.0, "Hf": 0.6, "Dy": 0.0, "Lu": 0.0}, "threshold_shift_V": 0.601, "largest_force_left_eV_per_angstrom": 0.096, "dopants": {"Dy": {"effective_coordination_number": 5.48, "oxygen_bond_angstrom": 2.276, "share_of_its_oxygens_on_Si": 0.42, "share_of_its_oxygens_on_Hf": 0.62}, "Lu": {"effective_coordination_number": 5.2, "oxygen_bond_angstrom": 2.197, "share_of_its_oxygens_on_Si": 0.42, "share_of_its_oxygens_on_Hf": 0.47}}, "Si_O_Si_bridges": 42, "oxygens_on_one_Si": 12, "O_O_bonds": 0}, "structure_from_the_learned_potentials": {"cell_angstrom": [10.5, 10.5, 29.0], "elements": "O Si O Si O O Si Si O Si O Si O O O O Si O O O O Si Si O O O Si O O O O O Si O O O O Si O O O O Si O O Si Si Si O O O Si O O Si O O O O O O Si Si O O O O O Si Si Si Si O O O O O Hf O Hf O Hf O O O O Hf O O O Hf O O O Hf Hf O O O O O Hf O O O Hf O O O O O Hf Hf Hf Hf Hf Hf O O Hf O O O O Hf Hf O Hf O O Hf O Hf O O O O Hf Hf Hf O O O O Dy O Lu Dy Dy Lu O O O O O Dy O Lu O O O O O Lu", "tags": "11000111100000111010100001100110101010001001010000001100100111111111110012121112111122121221121111122122122212211212212221221212222211112212121111111111111111111111", "positions_angstrom": [[1.446, 0.242, 13.063], [6.539, 2.333, 11.14], [5.775, 4.204, 5.466], [0.482, 7.724, 6.109], [7.397, 4.171, 7.475], [2.703, 3.674, 9.864], [5.735, 10.129, 10.827], [1.303, 1.826, 12.953], [6.177, 3.486, 12.173], [7.151, 4.893, 6.029], [1.87, 5.605, 8.344], [2.647, 4.184, 8.355], [4.549, 8.046, 6.367], [10.038, 4.964, 7.34], [6.753, 2.641, 9.538], [5.707, 6.483, 11.018], [6.536, 6.435, 9.616], [0.224, 9.252, 5.564], [7.533, 7.725, 9.718], [6.677, 8.81, 7.48], [5.396, 1.147, 11.252], [1.114, 0.074, 6.017], [10.056, 5.0, 5.709], [2.691, 8.866, 8.27], [0.391, 0.531, 7.385], [8.706, 6.002, 11.873], [2.42, 4.013, 11.423], [0.072, 7.45, 7.684], [1.223, 1.496, 5.236], [10.111, 6.01, 9.793], [10.429, 2.06, 12.175], [8.544, 4.627, 5.205], [3.16, 8.72, 9.85], [0.797, 4.043, 5.229], [2.528, 2.57, 12.176], [3.434, 2.932, 5.52], [6.977, 10.219, 9.788], [5.918, 7.465, 6.998], [4.088, 4.281, 7.619], [10.306, 6.548, 5.227], [3.586, 9.396, 13.366], [8.363, 1.619, 7.57], [0.286, 5.98, 8.365], [9.345, 3.632, 10.48], [2.669, 10.062, 6.07], [8.677, 8.771, 14.976], [9.507, 0.617, 8.193], [7.537, 9.067, 8.825], [5.611, 6.534, 8.29], [2.092, 7.518, 6.057], [8.942, 9.605, 8.297], [4.738, 3.371, 6.423], [7.97, 1.653, 11.571], [9.837, 1.179, 9.693], [7.131, 2.637, 7.96], [1.788, 3.089, 7.482], [7.522, 5.206, 9.711], [5.706, 2.26, 7.193], [6.842, 6.506, 6.061], [8.644, 7.67, 16.224], [4.62, 9.389, 9.909], [9.395, 2.094, 10.959], [4.193, 6.431, 11.682], [9.2, 7.978, 13.647], [3.768, 4.868, 11.881], [3.282, 7.232, 10.585], [6.037, 9.292, 12.169], [2.21, 9.521, 10.892], [2.183, 9.439, 12.531], [8.922, 5.171, 10.53], [1.808, 2.898, 5.845], [3.081, 8.616, 6.705], [4.493, 6.789, 13.232], [2.042, 9.029, 23.791], [7.071, 0.312, 17.879], [5.542, 9.027, 23.787], [5.589, 2.733, 19.845], [2.195, 9.493, 18.184], [9.573, 3.963, 16.509], [3.793, 2.629, 23.353], [0.671, 2.951, 18.751], [3.694, 6.807, 19.651], [9.028, 2.572, 19.919], [2.085, 5.447, 20.168], [3.795, 4.099, 21.963], [7.294, 4.098, 21.972], [0.588, 4.184, 15.161], [2.051, 6.586, 23.736], [2.013, 8.623, 16.513], [0.292, 4.102, 21.975], [7.292, 2.625, 23.358], [4.879, 1.294, 14.63], [7.123, 9.033, 14.466], [9.042, 6.585, 23.743], [4.0, 1.468, 19.682], [0.144, 1.255, 19.692], [4.066, 8.555, 18.807], [6.776, 5.784, 14.315], [4.868, 9.094, 15.904], [2.046, 3.778, 23.783], [7.296, 1.372, 21.772], [5.472, 9.576, 17.77], [3.801, 6.627, 21.777], [0.285, 1.376, 21.777], [2.144, 3.915, 16.406], [5.545, 5.216, 22.26], [0.29, 9.347, 21.978], [7.295, 6.625, 21.781], [3.757, 0.454, 17.805], [3.791, 9.347, 21.971], [9.04, 3.776, 23.791], [0.244, 6.732, 19.71], [2.059, 4.378, 18.292], [3.794, 7.878, 23.364], [5.336, 9.993, 14.16], [0.292, 7.88, 23.371], [9.042, 5.217, 22.267], [2.119, 0.472, 20.087], [5.544, 1.333, 23.723], [7.292, 7.877, 23.367], [3.791, 1.372, 21.772], [9.284, 10.04, 15.694], [7.294, 9.344, 21.973], [5.544, 6.583, 23.737], [7.264, 1.55, 19.548], [0.291, 2.629, 23.361], [7.551, 5.49, 17.969], [5.543, 10.461, 22.254], [0.294, 6.628, 21.786], [9.04, 9.028, 23.795], [2.041, 10.464, 22.26], [5.54, 3.775, 23.784], [7.434, 6.738, 19.544], [5.557, 5.817, 20.0], [1.78, 7.976, 19.497], [8.944, 0.11, 20.063], [2.041, 1.337, 23.728], [9.041, 10.465, 22.261], [9.15, 4.0, 18.485], [2.045, 5.218, 22.261], [3.697, 5.675, 18.059], [9.038, 1.334, 23.734], [9.049, 5.38, 20.145], [7.407, 2.993, 18.091], [3.577, 2.231, 16.102], [9.191, 7.855, 19.331], [5.328, 4.413, 13.839], [7.18, 7.351, 12.827], [2.873, 7.598, 14.85], [0.154, 6.42, 12.939], [1.156, 4.862, 11.835], [6.737, 8.188, 18.42], [0.326, 5.546, 18.143], [3.566, 2.972, 18.378], [1.534, 8.078, 13.067], [8.873, 9.456, 17.777], [1.608, 5.849, 14.602], [8.254, 5.653, 15.793], [5.515, 0.153, 20.025], [1.317, 2.438, 14.445], [9.614, 5.145, 14.255], [0.386, 10.432, 18.178], [5.049, 3.815, 15.946], [5.566, 4.194, 18.128]]}, "structure_after_r2SCAN": {"cell_angstrom": [10.5, 10.5, 29.0], "elements": "O Si O Si O O Si Si O Si O Si O O O O Si O O O O Si Si O O O Si O O O O O Si O O O O Si O O O O Si O O Si Si Si O O O Si O O Si O O O O O O Si Si O O O O O Si Si Si Si O O O O O Hf O Hf O Hf O O O O Hf O O O Hf O O O Hf Hf O O O O O Hf O O O Hf O O O O O Hf Hf Hf Hf Hf Hf O O Hf O O O O Hf Hf O Hf O O Hf O Hf O O O O Hf Hf Hf O O O O Dy O Lu Dy Dy Lu O O O O O Dy O Lu O O O O O Lu", "tags": "11000111100000111010100001100110101010001001010000001100100111111111110012121112111122121221121111122122122212211212212221221212222211112212121111111111111111111111", "positions_angstrom": [[1.438, 0.206, 13.04], [6.546, 2.334, 11.131], [5.775, 4.204, 5.466], [0.482, 7.724, 6.109], [7.397, 4.171, 7.475], [2.739, 3.657, 9.852], [5.742, 10.139, 10.804], [1.317, 1.788, 12.919], [6.189, 3.513, 12.135], [7.151, 4.893, 6.029], [1.87, 5.605, 8.344], [2.647, 4.184, 8.355], [4.549, 8.046, 6.367], [10.038, 4.964, 7.34], [6.754, 2.648, 9.534], [5.72, 6.448, 10.998], [6.551, 6.428, 9.603], [0.224, 9.252, 5.564], [7.528, 7.732, 9.73], [6.677, 8.81, 7.48], [5.399, 1.153, 11.241], [1.114, 0.074, 6.017], [10.056, 5.0, 5.709], [2.691, 8.866, 8.27], [0.391, 0.531, 7.385], [8.714, 5.955, 11.863], [2.445, 3.976, 11.408], [0.072, 7.45, 7.684], [1.223, 1.496, 5.236], [10.12, 6.004, 9.798], [10.436, 2.049, 12.165], [8.544, 4.627, 5.205], [3.169, 8.718, 9.837], [0.797, 4.043, 5.229], [2.546, 2.522, 12.138], [3.434, 2.932, 5.52], [6.978, 10.237, 9.764], [5.918, 7.465, 6.998], [4.088, 4.281, 7.619], [10.306, 6.548, 5.227], [3.62, 9.389, 13.295], [8.363, 1.619, 7.57], [0.286, 5.98, 8.365], [9.349, 3.608, 10.44], [2.669, 10.062, 6.07], [8.75, 8.779, 14.875], [9.507, 0.617, 8.193], [7.537, 9.067, 8.825], [5.611, 6.534, 8.29], [2.092, 7.518, 6.057], [8.942, 9.605, 8.297], [4.738, 3.371, 6.423], [7.97, 1.656, 11.575], [9.842, 1.156, 9.698], [7.131, 2.637, 7.96], [1.788, 3.089, 7.482], [7.545, 5.208, 9.675], [5.706, 2.26, 7.193], [6.842, 6.506, 6.061], [8.732, 7.665, 16.117], [4.623, 9.394, 9.9], [9.398, 2.08, 10.952], [4.212, 6.415, 11.66], [9.248, 7.997, 13.533], [3.771, 4.857, 11.879], [3.303, 7.224, 10.571], [6.072, 9.282, 12.124], [2.203, 9.513, 10.863], [2.202, 9.425, 12.497], [8.93, 5.145, 10.51], [1.808, 2.898, 5.845], [3.081, 8.616, 6.705], [4.544, 6.781, 13.202], [2.115, 8.984, 23.684], [7.13, 0.248, 17.778], [5.616, 8.982, 23.68], [5.656, 2.672, 19.74], [2.26, 9.444, 18.1], [9.639, 3.908, 16.428], [3.866, 2.584, 23.246], [0.741, 2.916, 18.671], [3.759, 6.761, 19.547], [9.096, 2.511, 19.816], [2.155, 5.396, 20.065], [3.868, 4.054, 21.855], [7.368, 4.053, 21.864], [0.646, 4.153, 15.087], [2.124, 6.541, 23.628], [2.046, 8.551, 16.458], [0.365, 4.057, 21.868], [7.365, 2.58, 23.251], [4.934, 1.224, 14.609], [7.18, 9.016, 14.412], [9.115, 6.54, 23.636], [4.071, 1.407, 19.58], [0.217, 1.208, 19.587], [4.136, 8.517, 18.732], [6.826, 5.79, 14.268], [4.901, 8.988, 15.823], [2.119, 3.733, 23.676], [7.37, 1.328, 21.664], [5.533, 9.507, 17.666], [3.874, 6.582, 21.67], [0.358, 1.331, 21.67], [2.208, 3.874, 16.318], [5.618, 5.171, 22.152], [0.363, 9.302, 21.87], [7.368, 6.58, 21.673], [3.827, 0.407, 17.7], [3.864, 9.302, 21.863], [9.114, 3.731, 23.684], [0.31, 6.686, 19.6], [2.121, 4.342, 18.193], [3.867, 7.833, 23.257], [5.377, 9.945, 14.108], [0.365, 7.836, 23.264], [9.116, 5.172, 22.16], [2.192, 0.419, 19.992], [5.617, 1.288, 23.616], [7.366, 7.832, 23.26], [3.864, 1.327, 21.664], [9.366, 10.042, 15.595], [7.368, 9.3, 21.866], [5.617, 6.538, 23.63], [7.336, 1.487, 19.438], [0.364, 2.584, 23.254], [7.621, 5.441, 17.879], [5.617, 10.416, 22.147], [0.368, 6.583, 21.678], [9.114, 8.984, 23.688], [2.114, 10.42, 22.153], [5.613, 3.73, 23.677], [7.51, 6.692, 19.44], [5.629, 5.76, 19.896], [1.853, 7.921, 19.398], [9.013, 0.057, 19.956], [2.114, 1.292, 23.621], [9.114, 10.42, 22.154], [9.218, 3.939, 18.387], [2.119, 5.173, 22.154], [3.765, 5.634, 17.96], [9.112, 1.289, 23.627], [9.13, 5.328, 20.043], [7.477, 2.933, 17.99], [3.624, 2.182, 16.044], [9.259, 7.8, 19.216], [5.354, 4.445, 13.813], [7.218, 7.355, 12.768], [2.92, 7.567, 14.782], [0.19, 6.407, 12.874], [1.162, 4.801, 11.804], [6.802, 8.125, 18.312], [0.403, 5.513, 18.025], [3.62, 2.927, 18.299], [1.581, 8.05, 13.028], [8.946, 9.427, 17.67], [1.682, 5.811, 14.528], [8.314, 5.637, 15.726], [5.585, 0.098, 19.928], [1.364, 2.391, 14.411], [9.674, 5.153, 14.211], [0.454, 10.394, 18.081], [5.097, 3.771, 15.89], [5.636, 4.148, 18.055]]}, "notes_on_the_results": {"known_limit": "Where our DFT code holds a lanthanide's 4f shell in the core, it uses pslibrary's PAW files with an added f projector. That projector was set by agreement with VASP, so a repeat in VASP isn't wholly independent. "}, "run_times": ["melt and quench of 2 cells with the learned potential PET-MAD, 64 runs (164 atoms): 3,044 to 5,144 s each on 4 vCPUs (AMD EPYC).", "r²SCAN relaxation in our DFT code, 128 runs (164 atoms): 127 to 1,263 s each on 16 vCPUs (AMD EPYC, Intel Xeon).", "HSE06 single point in our DFT code, 4 runs (164 atoms): 567 to 900 s each on 16 vCPUs (AMD EPYC)."]}